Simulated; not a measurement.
{"formula": "Y2SnF8", "space_group": "C2/m", "property": "Mössbauer parameters", "of": {"nucleus": "119Sn"}, "method": {"name": "r²SCAN", "program": "dft", "known_error": "In our tests its isomer shifts missed 27 measured ones by 0.12 mm/s on average, and its splittings were typically a quarter off, and too large for tin(II)."}, "notes": ["The parameters are for atoms at rest. Velocities are for the γ ray of 23.87 keV. The splitting has the sign of eQVzz, for the excited level's tabulated quadrupole moment Q of −132 mb (Stone, IAEA, INDC(NDS)-0833, 2021).", "The isomer shift is against CaSnO₃ or SnO₂, from the density at the nucleus by a straight line that is fitted to the measured shifts of 27 sites. How well it ranks similar crystals hasn't been tested.", "Spin–orbit coupling is left out, which can move the gradients at and beside Sn. In our tests it moved some heavy elements' by next to nothing, and Bi's in Bi₂Se₃ by over half.", "The remaining notes are on the crystal's structure and ground state.", "The gap of a halide in r²SCAN is typically 25 to 35% too narrow, by our tests."], "structure": {"cell": {"a": 6.895, "b": 10.223, "c": 4.235, "beta": 102.14}, "sites": [["Y", "4g", 0, 0.3207, 0], ["Sn", "2c", 0, 0, 0.5], ["F", "4h", 0, 0.246, 0.5], ["F", "4i", 0.3792, 0, 0.7074], ["F", "8j", 0.191, 0.1364, 0.0766]], "relaxed_in": "r²SCAN", "starting_structure": "a calculated one from the Alexandria database"}, "values": {"sites": {"Sn": {"isomer_shift_mm_per_s": 4.74, "quadrupole_splitting_mm_per_s": -0.4, "Vzz_1e21_V_per_m2": 4.72, "asymmetry": 0.42, "Vzz_axis": "at 90° to its shortest bond (to F)"}}}, "ground_state": {"method": "r²SCAN", "program": "dft", "energy_above_hull_meV_per_atom": 66, "magnetic_order": "none"}, "notes_on_the_results": {"notes": ["By Löwdin's projections, Sn's valence shell holds 1.93 s and 0.81 p electrons, of which the p orbital along the axis of Vzz holds 0.25 electrons, and the two across it 0.28 each on average. These counts move charge from anions to cations, so they compare only between sites with like neighbours, and to about 0.03 electron. In our tests an imbalance of under 0.2 electron followed the gradient poorly. In a few test crystals an s electron was worth about +3.6 mm/s of shift, and a p electron −0.4."]}, "run_times": {"this_property": ["r²SCAN single point with electric field gradients (11 atoms, 288 k-points): 12 s on 4 vCPUs (AMD EPYC).", "r²SCAN single point (11 atoms, 288 k-points): 24 s on 4 vCPUs (Intel Xeon).", "Together these used 2.4 vCPU-minutes."]}}